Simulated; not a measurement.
{"formula": "LaBi3Mn8O20", "space_group": "Pm", "property": "effective masses", "method": {"name": "r²SCAN+U without spin–orbit coupling or phonons, as the bare bands' conductivity masses, averaged over each edge's carriers at 300 K", "program": "The DFT code and BoltzTraP2 26.3.1"}, "notes": ["A carrier's mass is the harmonic mean over directions.", "The distance to the next band is the least at one k-point, among the states within 0.1 eV of the edge.", "Spin–orbit coupling on its heavy atoms can change the masses markedly.", "The moments are held in their order, which a real crystal may have lost at 300 K. Another order, even of nearly the same energy, can halve or double a heavy mass.", "Values are capped at 50 mₑ. A heavier mass is only rough, and the interpolation's noise can make it far too light.", "These masses can depend strongly on the U, and with the same U two codes differed by a quarter in one of our tests. Real carriers in such a crystal may hop as small polarons, which are left out.", "The remaining notes are on the crystal's structure and ground state.", "In our tests on oxides, the gap in r²SCAN with a U missed measured ones by 0.5 eV on average, and was about as often too wide as too narrow.", "r²SCAN+U can choose the wrong magnetic order, or give one to a crystal that really has none."], "caution": "Some of these results are doubtful; see the notes after them.", "values": {"electron_mass_mₑ": 4.8, "electron_masses_by_direction_mₑ": {"along b": 2.2, "along a": 6.0, "along c": "over 50"}, "electron_density_of_states_mass_mₑ": 3.7, "effective_density_of_conduction_states_at_300_K_per_cm3": 1.8e+20, "distance_to_the_next_conduction_band_of_its_spin_eV": 0.1, "hole_mass_mₑ": 12, "hole_masses_by_direction_mₑ": {"along b": 6.2, "along c": 13, "along a": "over 50"}, "hole_density_of_states_mass_mₑ": 5.8, "effective_density_of_valence_states_at_300_K_per_cm3": 3.5e+20, "distance_to_the_next_valence_band_of_its_spin_eV": 0.1}, "structure": {"cell": {"a": 7.589, "b": 5.768, "c": 8.6, "beta": 90.13}, "sites": [["La", "1a", -0.0027, 0, -0.0003], ["Bi", "1a", 0.1985, 0, 0.502], ["Bi", "1a", 0.5063, 0, 0.1677], ["Bi", "1a", 0.6927, 0, 0.6623], ["Mn", "1b", 0.2694, 0.5, 0.1812], ["Mn", "1b", 0.4495, 0.5, 0.4821], ["Mn", "1b", 0.7613, 0.5, 0.9817], ["Mn", "1b", 0.9474, 0.5, 0.6824], ["Mn", "2c", 0.3573, 0.2589, 0.8337], ["Mn", "2c", 0.8572, 0.2595, 0.3335], ["O", "1a", 0.0095, 0, 0.2807], ["O", "1a", 0.2052, 0, 0.7756], ["O", "1a", 0.5122, 0, 0.8872], ["O", "1a", 0.7021, 0, 0.3877], ["O", "1b", 0.0042, 0.5, 0.2613], ["O", "1b", 0.2123, 0.5, 0.7641], ["O", "1b", 0.5057, 0.5, 0.9012], ["O", "1b", 0.7138, 0.5, 0.4037], ["O", "2c", 0.2549, 0.2525, 0.0347], ["O", "2c", 0.3588, 0.2838, 0.3325], ["O", "2c", 0.4671, 0.2526, 0.6314], ["O", "2c", 0.7487, 0.2503, 0.1308], ["O", "2c", 0.8535, 0.2851, 0.8315], ["O", "2c", 0.9692, 0.2536, 0.5332]], "relaxed_in": "r²SCAN+U (U = 1.7 eV on Mn)", "starting_structure": "a calculated one from the Materials Project"}, "ground_state": {"method": "r²SCAN+U", "program": "dft", "energy_above_hull_meV_per_atom": 0, "magnetic_order": "antiferromagnetic"}, "notes_on_the_results": {"notes": ["Electrons: 2.18 mₑ along b, 6.00 along a and 380 along c, with a harmonic mean of 4.78. Their density-of-states mass, with all bands and valleys, is 3.73 mₑ. At the edge's own wavevector, the next band of its spin lies 0.22 eV higher. Among the states within 0.1 eV of the edge, that vertical distance falls to about 0.10 eV.", "Holes: 6.16 mₑ along b, 13.1 along c and 50 along a, with a harmonic mean of 11.6. Their density-of-states mass, with all bands and valleys, is 5.85 mₑ. At the edge's own wavevector, the next band of its spin lies 0.30 eV lower. Among the states within 0.1 eV of the edge, that vertical distance falls to about 0.10 eV.", "The gap of these bands, 1.48 eV, is well under HSE06's, 2.54, but HSE06 can overstate the gaps of such compounds, so either may be the nearer.", "The magnetic cell is twice as large as the crystal's primitive cell. That folds the bands, so the next band can be the same one, brought from another wavevector."], "on_the_method": {"known_error": "We have no test on magnets or on bands as narrow as its electrons' and holes', whose masses depend strongly on the functional and the U, and whose real carriers often hop as small polarons."}}, "run_times": {"this_property": ["r²SCAN+U single point with band energies, 7 runs (64 atoms, 64 k-points, spin-polarised): from 2.8 min (bands at 15 k-points) to 12 min (bands at 160 k-points) on 16 vCPUs (AMD EPYC), summing to 59 min.", "BoltzTraP2, band interpolation and Boltzmann transport (64 atoms, 22 bands, 140 irreducible k-points): 5 s on 4 vCPUs (AMD EPYC).", "Together these used 16 vCPU-hours."]}}